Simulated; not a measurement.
{"formula": "BeZnSi2As4", "space_group": "I-4", "property": "Seebeck coefficient against doping and temperature", "of": {"carriers": "holes"}, "method": {"name": "Boltzmann equation at a constant relaxation time, on r²SCAN's bands with spin–orbit coupling", "program": "The DFT code and BoltzTraP2 26.3.1"}, "notes": ["BoltzTraP2 interpolated the bands from 464 k-points that symmetry leaves distinct, and misses further points near the edges by about 1 meV.", "Each mass is that of one parabolic band with as many holes and the same conductivity or Seebeck coefficient.", "The values without an axis are for grains of all orientations side by side.", "While one sign of carrier conducts, the coefficient depends on how the relaxation time changes with energy, and not on its length. The second set of values has scattering in proportion to the density of states, which in doped crystals missed measurements by more, nearly always falling short, and sometimes had the wrong sign.", "Doping only moves the Fermi level in the static crystal's bands, which is crude at 10²¹ per cm³. Phonon drag and polarons are left out, and whether the crystal can be so doped or so heated isn't calculated.", "The remaining notes are on the crystal's structure and ground state.", "The gap in r²SCAN is typically 20 to 30% too narrow, by our tests."], "caution": "Some of these results are doubtful; see the notes after them.", "structure": {"cell": {"a": 5.464, "c": 10.814}, "sites": [["Be", "2a", 0, 0, 0], ["Zn", "2c", 0, 0.5, 0.25], ["Si", "2b", 0, 0, 0.5], ["Si", "2d", 0, 0.5, 0.75], ["As", "8g", 0.2374, 0.248, 0.8802]], "relaxed_in": "r²SCAN", "starting_structure": "a calculated one from the Open Quantum Materials Database"}, "values": {"net_doping_per_cm3": [1e+18, 1e+19, 1e+20, 1e+21], "seebeck_coefficient_microvolt_per_K": {"300 K": [464, 272, 119, 43], "600 K": [582, 386, 206, 83], "900 K": [654, 458, 269, 119]}, "seebeck_coefficient_with_scattering_by_density_of_states_microvolt_per_K": {"300 K": [378, 195, 61, 17], "600 K": [493, 298, 128, 36], "900 K": [560, 365, 182, 56]}, "seebeck_coefficient_by_axis_microvolt_per_K": {"a": {"300 K": [463, 271, 119, 43], "600 K": [582, 386, 206, 84], "900 K": [654, 458, 269, 119]}, "c": {"300 K": [464, 272, 119, 42], "600 K": [583, 387, 207, 82], "900 K": [653, 458, 268, 118]}}, "conductivity_over_relaxation_time_1e18_per_ohm_m_s": {"300 K": [0.063, 0.63, 6.0, 53], "600 K": [0.059, 0.59, 5.7, 52], "900 K": [0.056, 0.56, 5.5, 51]}, "conductivity_over_relaxation_time_by_axis_1e18_per_ohm_m_s": {"a": {"300 K": [0.063, 0.63, 5.9, 53], "600 K": [0.059, 0.59, 5.7, 52], "900 K": [0.056, 0.56, 5.5, 51]}, "c": {"300 K": [0.063, 0.63, 6.0, 54], "600 K": [0.06, 0.59, 5.8, 53], "900 K": [0.057, 0.57, 5.6, 51]}}, "undoped_seebeck_coefficient_microvolt_per_K": {"900 K": -68}, "undoped_seebeck_coefficient_with_scattering_by_density_of_states_microvolt_per_K": {"900 K": 43}, "undoped_seebeck_coefficient_by_axis_microvolt_per_K": {"a": {"900 K": -64}, "c": {"900 K": -76}}, "undoped_conductivity_over_relaxation_time_1e18_per_ohm_m_s": {"900 K": 0.0032}, "undoped_conductivity_over_relaxation_time_by_axis_1e18_per_ohm_m_s": {"a": {"900 K": 0.0032}, "c": {"900 K": 0.0033}}, "undoped_carriers_of_each_sign_per_cm3": {"900 K": 2.7e+16}, "fermi_level_below_the_valence_band_top_eV": {"300 K": [-0.06, 0.0, 0.1, 0.33], "600 K": [-0.2, -0.08, 0.06, 0.31], "900 K": [-0.36, -0.18, 0.01, 0.29]}, "conductivity_mass_in_electron_masses": {"300 K": [0.45, 0.45, 0.47, 0.53], "600 K": [0.48, 0.48, 0.49, 0.54], "900 K": [0.5, 0.5, 0.51, 0.56]}, "seebeck_mass_in_electron_masses": {"300 K": [0.79, 0.81, 0.96, 1.4], "600 K": [1.0, 1.0, 1.1, 1.5], "900 K": [1.2, 1.2, 1.2, 1.5]}, "highest_power_factor_over_relaxation_time_1e10_W_per_m_K2_s": {"300 K": 9.9, "600 K": 36, "900 K": 71}, "doping_at_that_power_factor_per_cm3": {"300 K": 7e+20, "600 K": 1e+21, "900 K": 1e+21}, "seebeck_coefficient_at_that_power_factor_microvolt_per_K": {"300 K": 51, "600 K": 83, "900 K": 119}, "with_a_coefficient_of_at_least_100_microvolt_per_K": {"highest_power_factor_over_relaxation_time_1e10_W_per_m_K2_s": {"300 K": 8.9, "600 K": 36}, "doping_at_that_power_factor_per_cm3": {"300 K": 2e+20, "600 K": 7e+20}, "seebeck_coefficient_at_that_power_factor_microvolt_per_K": {"300 K": 100, "600 K": 101}}, "gap_of_these_bands_eV": 1.32}, "ground_state": {"method": "r²SCAN", "program": "dft", "energy_above_hull_meV_per_atom": 10, "magnetic_order": "none"}, "notes_on_the_results": {"notes": ["The bands have a gap of 1.32 eV, against a gap of 1.42 eV without spin–orbit coupling.", "Within 0.3 eV of their top, the valence bands have maxima at Γ (one valley, shared by 2 bands) and at Γ (one valley, 0.29 eV lower).", "The undoped values hang on the gap, and the coefficient above all on the assumption that electrons and holes have the same relaxation time. At 900 K the two sets disagree even in its sign, so the bands alone don't settle it. At 900 K they hold only for a perfect crystal, since a real one's defects can outnumber so few carriers. At 300 and 600 K the gap is too wide for the sums to give them.", "The highest power factor is sought among the dopings of 10¹⁷ to 10²¹ per cm³ that give the coefficient the carriers' own sign, and leave the Fermi level within 0.5 eV of the gap. At 600 and 900 K it is still rising at one of those limits. At 300 and 600 K its coefficient is under 100 μV/K in size, so the carriers' own conduction of heat would leave a poor thermoelectric."], "on_the_method": {"known_error": "In our only tests with gaps over 1 eV in r²SCAN, on three oxides and TiCoSb, whose gaps reach 2.2 eV, it fell short of all 14 measured coefficients, typically by a third."}}, "run_times": {"this_property": ["r²SCAN+SOC single point with band energies, 4 runs (8 atoms, 75 k-points): from 14 s (bands at 29 k-points) to 55 s (bands at 255 k-points) on 16 vCPUs (AMD EPYC), summing to 2.0 min.", "BoltzTraP2, band interpolation and Boltzmann transport (8 atoms, 16 bands, 464 irreducible k-points): 39 s on 4 vCPUs (AMD EPYC).", "BoltzTraP2, band interpolation and search for valleys (8 atoms, 16 bands, 464 irreducible k-points): 38 s on 4 vCPUs (AMD EPYC).", "Together these used 37 vCPU-minutes."]}}